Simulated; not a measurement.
{"formula": "BaCu2Au3", "space_group": "P6/mmm", "property": "optical response and colour of a metal", "method": {"name": "r²SCAN", "program": "dft", "known_error": "In our tests on 21 metals, its reflectance near 633 nm missed the measured one by 4 percentage points in the median, but by 19 to 28 in copper, TiN and AuAl₂, and in an earlier test by 38 in VN."}, "notes": ["The spectrum is that of independent particles, without local fields or spin–orbit coupling. The free electrons' damping isn't calculated, but taken as 0.1 eV. The transitions between bands are smeared by 0.1 eV, and their lifetimes, which would smooth peaks and dips, are left out.", "A reflectance is a flat surface's at normal incidence, and the colour is that of its mirror reflection in daylight. They and ε are means over polarisations. The film is free-standing and has that mean ε, and the sunlight is AM1.5G. The sphere is far smaller than the wavelength, and a value for a range is a mean over photon energy.", "r²SCAN puts the filled d bands of Cu and Au too high, so any transitions from them begin too low, in a true metal by some tenths of an eV.", "The lowest plasmon is taken as the first energy at which ε₁ rises through zero with an ε₂ under 2, or under 5 if that zero is sharp."], "values": {"unscreened_plasma_energy_of_free_electrons_eV": 4.99, "least_unscreened_plasma_energy_over_polarisations_eV": 4.24, "polarisation_of_plasmon_and_onset": "along c", "lowest_plasmon_eV": null, "interband_onset_eV": null, "reflectance_percent": {"450 nm": 43, "550 nm": 53, "633 nm": 64, "650 nm": 67}, "permittivity_at_633_nm": {"ε1": -7.1, "ε2": 7.5}, "interband_ε2": {"0.5 eV": 97, "0.75 eV": 51, "1 eV": 28, "1.25 eV": 17, "1.5 eV": 13, "2 eV": 7.3, "3 eV": 7.6, "5 eV": 4.2}, "plasmonic_quality_−ε1/ε2_at_633_nm": 0.95, "colour_CIELAB": {"L*": 78, "a*": 4, "b*": 10, "C*": 10}, "sunlight_absorbed_by_an_opaque_piece_percent": 32, "daylight_through_a_10_nm_film_percent": 45, "width_of_hyperbolic_range_eV": 0.0, "absorption_of_a_small_sphere_in_water_um2_per_um3": {"400 to 700 nm": 31, "700 to 1350 nm": 4.3}, "mean_interband_ε2_from_800_to_2500_nm": 35}, "structure": {"cell": {"a": 5.839, "c": 4.065}, "sites": [["Ba", "1a", 0, 0, 0], ["Cu", "2c", "1/3", "2/3", 0], ["Au", "3g", 0.5, 0, 0.5]], "relaxed_in": "r²SCAN", "starting_structure": "a calculated one from the Alexandria database"}, "ground_state": {"method": "r²SCAN", "program": "dft", "energy_above_hull_meV_per_atom": 75, "magnetic_order": "none"}, "notes_on_the_results": {"notes": ["The free electrons' plasma energy is 4.99 eV (4.2 across c and 6.2 along c). The plasmon is given for light polarised along c, where the crystal conducts best. That polarisation's ε₁ first rises through zero at 4.83 eV, but with an ε₂ of 3.3 that is too damped to count as a plasmon. With such a loss a zero counts only if its width is under a fifth of its energy, and this one's width is 4.64 eV. That polarisation has no plasmon up to 19 eV.", "For light polarised along c, the ε₂ of the transitions between bands is already over 1 at 0.3 eV, the lowest energy that is looked at, so no onset is given.", "At 633 nm, depending on the polarisation, it reflects 61% across c and 70% along c, a contrast of 10 points by the unrounded values.", "The absorption of a small sphere of it in water has no strong, clear peak between 0.5 and 5 eV, but rises to 78 μm² per μm³ by 5 eV. The sphere's plasmon needs ε₁ near −3.5 and a small ε₂.", "From 6.48 eV to 8 eV, the highest that is looked at, ε₁ is negative for one polarisation and positive for another, and that is the widest of several such stretches. But to count as hyperbolic it has to be larger in size than ε₂ in both, and no such range is 0.05 eV wide. Within that stretch it comes nearest at 7.84 eV, where ε is −0.71 + 2.9i across c and 0.67 + 2.8i along c."]}, "run_times": {"this_property": ["r²SCAN single point with independent-particle optics (6 atoms, 704 k-points, 94 bands, k·p interpolation between the k-points): 79 s on 4 vCPUs (AMD EPYC)."]}}